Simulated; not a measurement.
{"formula": "Tb2Te4O11", "space_group": "C2/c", "property": "electronic permittivity and Born charges", "method": {"name": "HSE06 perturbation theory, with the ions held, on the structure from r²SCAN", "program": "our DFT code", "known_error": "In our tests of HSE06 on 19 crystals without moments, the electronic permittivity was typically 2% from the measured one, and at worst 35% too low, but no tested crystal had 4f in the core."}, "notes": ["The indices and the reflectance, at normal incidence, hold well below the gap and above the vibrations, and the polarisability is by Clausius and Mossotti's relation. A single permittivity is a mean over directions, and the single index and the reflectance follow from the mean electronic permittivity. The principal indices are listed lowest first, and the birefringence is their spread.", "Tensors have x along a and y in the plane of a and b, and a Born tensor is that of the atom at its site's listed position, with a row for each direction of the field. An element's sites are numbered in the structure's order.", "The structure's stability wasn't tested in HSE06.", "The values leave out spin–orbit coupling.", "The remaining notes are on the crystal's structure and ground state.", "Tb is calculated as trivalent, with its 4f electrons held in the core, so their moment and levels are left out. Its PAW file is pslibrary's, regenerated with an added f projector that was set by agreement with VASP.", "Tb's filled 4f level can really lie above the anions' bands, and narrow the gap greatly.", "The gap in r²SCAN is usually too narrow, unless a real 4f level lies inside it.", "The ground state's values with spin–orbit coupling are our DFT code's without it, plus the changes that VASP finds in r²SCAN, since our DFT code can't add it with our PAW files that hold 4f electrons in the core."], "caution": "Some of these results are doubtful; see the notes after them.", "structure": {"cell": {"a": 12.424, "b": 5.141, "c": 16.164, "beta": 105.66}, "sites": [["Tb", "8f", 0.1183, 0.2478, 0.0365], ["Te", "8f", 0.1208, 0.2213, 0.6987], ["Te", "8f", 0.1291, 0.2192, 0.3743], ["O", "4e", 0, 0.6516, 0.25], ["O", "8f", 0.0239, 0.0836, 0.5961], ["O", "8f", 0.0707, 0.3884, 0.4551], ["O", "8f", 0.1466, 0.4447, 0.1676], ["O", "8f", 0.2079, 0.0444, 0.9461], ["O", "8f", 0.2468, 0.0642, 0.6261]], "relaxed_in": "r²SCAN", "starting_structure": "a measured one from the Crystallography Open Database"}, "values": {"electronic_permittivity": 4.19, "refractive_index": 2.05, "principal_refractive_indices": [1.918, 2.025, 2.188], "birefringence": 0.27, "reflectance_below_the_gap": 0.118, "electronic_polarisability_Å3_per_formula_unit": 30.6, "electronic_permittivity_tensor": [[4.53, 0, -0.47], [0, 4.1, 0], [-0.47, 0, 3.94]], "born_charges_e": [{"site": "Tb", "mean": 4.31, "tensor": [[4.0, 0.08, -0.44], [-0.03, 4.48, 0.21], [-0.23, -0.09, 4.45]]}, {"site": "Te1", "mean": 4.18, "tensor": [[5.53, -0.68, -1.14], [-0.03, 3.3, 0.6], [-1.26, 0.89, 3.71]]}, {"site": "Te2", "mean": 3.73, "tensor": [[4.51, 0.85, -0.36], [0.4, 3.82, -0.48], [-0.37, -0.54, 2.85]]}, {"site": "O1", "mean": -2.61, "tensor": [[-4.46, 0, 1.13], [0, -1.51, 0], [1.96, 0, -1.87]]}, {"site": "O2", "mean": -2.24, "tensor": [[-2.26, -0.35, -0.31], [-0.43, -1.93, -0.69], [-0.36, -0.45, -2.52]]}, {"site": "O3", "mean": -2.15, "tensor": [[-2.26, 0.33, 0.91], [0.37, -2.1, -0.99], [0.45, -0.83, -2.1]]}, {"site": "O4", "mean": -2.03, "tensor": [[-1.62, 0.67, 0.4], [0.24, -2.6, -0.88], [0.13, -0.49, -1.88]]}, {"site": "O5", "mean": -2.08, "tensor": [[-2.0, -0.29, -0.03], [-0.32, -2.31, -1.18], [-0.11, -0.79, -1.94]]}, {"site": "O6", "mean": -2.41, "tensor": [[-3.69, -0.71, 0.4], [-0.91, -1.91, -0.32], [0.77, -0.03, -1.63]]}]}, "ground_state": {"method": "r²SCAN", "program": "our DFT code", "energy_above_hull_meV_per_atom": 0, "magnetic_order_without_4f_moments": "none"}, "notes_on_the_results": {"notes": ["The field's k-mesh was a little too coarse. So HSE06's response is corrected by two thirds of the change that r²SCAN shows from that mesh to a converged one, since HSE06's electronic permittivity changed by about that share in our tests. Uncorrected, the mean electronic permittivity is 4.16."]}, "run_times": {"this_property": ["Our DFT code, HSE06 single point (34 atoms, 9 k-points): 2.2 min on 16 vCPUs (Intel Xeon).", "Our DFT code, HSE06 DFPT permittivity and Born charges with their ground state (34 atoms, 9 k-points): 14 min on 32 vCPUs (Intel Xeon).", "Our DFT code, r²SCAN DFPT permittivity and Born charges with their ground state, 2 runs (34 atoms): 3.2 min (9 k-points) and 18 min (25 k-points, 192-point k-mesh for the field's response in a reduced basis) on 16 vCPUs (Intel Xeon).", "Together these used 14 vCPU-hours."]}}